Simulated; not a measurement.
{"formula": "NiIr2", "space_group": "Cm", "property": "magnetocrystalline anisotropy and orbital moments", "method": {"name": "r²SCAN with spin–orbit coupling, in the projected form, by second variation, summed by tetrahedra, without the spins' canting", "program": "dft", "known_error": "On 20 ferromagnetic metals in our tests, given their measured structures and orders, it had the measured easy direction for 16 and the anisotropy constant within a factor of two for 10, but another order can reverse its sign. r²SCAN has no unique form for spins that can tilt. On 60 random magnets with small cells, in the DFT code but with smearing, older PAW data and coarser k-meshes, the spin–orbit part in its multicollinear form, which we trust less, differed from the projected form's by a median of 21%, and had the other sign for 6."}, "notes": ["The anisotropy field is 2K/M, the magnetic hardness is √(K/μ₀M²), and the bound on the energy product is for a coercivity as large as that field.", "With so heavy an element, second variation can be a third off a self-consistent result.", "The anisotropy is for 0 K, and includes the dipolar energy. We haven't tested the orbital moments against measurements.", "An element's sites are numbered as they come in the structure.", "The remaining notes are on the crystal's structure and ground state.", "r²SCAN can give a metal moments that are too large, or that the real one lacks, and can choose the wrong order."], "structure": {"cell": {"a": 9.676, "b": 2.698, "c": 6.297, "beta": 103.99}, "sites": [["Ni", "2a", 0, 0, 0], ["Ni", "2a", 0.3361, 0, 0.6748], ["Ir", "2a", 0.058, 0, 0.6207], ["Ir", "2a", 0.3907, 0, 0.2799], ["Ir", "2a", 0.6679, 0, 0.3378], ["Ir", "2a", 0.7225, 0, 0.9465]], "relaxed_in": "r²SCAN", "starting_structure": "a calculated one from the Alexandria database"}, "values": {"anisotropy_constant_MJ_per_m3": 5.37, "anisotropy_energy_meV_per_magnetic_atom": 1.3, "easy_axis": "[1 0 0.93]", "hard_axis": "[−0.28 0 1]", "direction_is_clear_of_the_k_point_error": true, "anisotropy_field_T": 29, "magnetic_hardness_parameter": 5.66, "bound_on_the_energy_product_kJ_per_m3": 42, "spin_magnetisation_T": 0.46, "orbital_moments_μB": {"spins along [1 0 0.93]": {"Ni1": 0.009, "Ni2": 0.003, "Ir1": 0.034, "Ir2": 0.054, "Ir3": 0.036, "Ir4": 0.079}, "spins along b": {"Ni1": -0.003, "Ni2": -0.003, "Ir1": 0.077, "Ir2": 0.07, "Ir3": 0.027, "Ir4": 0.081}}}, "ground_state": {"method": "r²SCAN", "program": "dft", "energy_above_hull_meV_per_atom": 71, "magnetic_order": "ferromagnetic"}, "notes_on_the_results": {"notes": ["Spin–orbit coupling is added to the collinear state by second variation. In r²SCAN the spin moments within atomic spheres are Ni1 0.96, Ni2 0.88, Ir1 0.33, Ir2 0.27, Ir3 0.33, Ir4 0.47 μB. The magnetic atoms are taken to be those of Ni1 and Ni2.", "The easiest direction is [1 0 0.93]. Spins along b cost 1.34 meV per magnetic atom more, and along [−0.28 0 1], the hardest, 1.94. The barrier between the first two is K = 5.37 MJ/m³, to within about 0.41 from the k-points and how they are summed.", "In meV per magnetic atom, the energy along b less that along [1 0 0.93] is made of +1.13 from spin–orbit coupling in second variation with smearing, +0.21 from removing the smearing and +0.00 from the dipolar fields between the atoms (without a sample's shape). Half the change in each element's spin–orbit energy is Ni −0.08, Ir +1.03. That splits what two elements cause together equally between them, and would add up to the first part if second order were exact.", "Orbital moments are means over a site's atoms, projected on orthogonalised (Löwdin) atomic orbitals, in second variation, and positive where parallel to the atom's spin.", "The dipolar part is summed over the spin density of the run without spin–orbit coupling. It leaves out each atom's field on itself, taking an atom to be all the points that lie nearest to it.", "In its projected form, r²SCAN sees the spin density only along the direction that is being tested, so a tilt of the spins away from that direction has no exchange field. Symmetry lets the spins cant when they lie along some of these directions. The projected form leaves out the energy of that canting, which can exceed the whole anisotropy, and reverse its sign.", "The finest k-mesh has 12,960 points. The directions' energies are summed on it by tetrahedra, which have no smearing but converge more slowly with the k-mesh. The density, the spin and orbital moments and the elements' shares have a Gaussian smearing of 0.1 eV. The PAW data and the cutoff, of 627 eV, are the defaults of the DFT code.", "The remaining notes are on the crystal's structure and ground state.", "Another structure of this formula, one from Alexandria in space group Immm, lies 64 meV per atom below the crystal."]}, "run_times": {"this_property": ["r²SCAN single point (6 atoms, 480 k-points, spin-polarised): 42 s on 8 vCPUs (Intel Xeon).", "NumPy and SciPy, dipolar sum over the spin density: 3 s on 8 vCPUs (Intel Xeon).", "r²SCAN single point with force-theorem magnetic anisotropy, continued from the converged state, 2 runs (6 atoms, 480 k-points, spin-polarised): 7.2 min (3,840-point k-mesh for the non-self-consistent bands) and 19 min (12,960-point k-mesh for the non-self-consistent bands) on 8 vCPUs (Intel Xeon).", "Together these used 3.5 vCPU-hours."]}}